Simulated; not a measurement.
{"formula": "Mn(H2PO4)2·2H2O", "space_group": "P2_1/c", "property": "Raman spectrum", "method": {"name": "harmonic modes at Γ, from force constants by displacements in r²SCAN+U+rVV10, and Raman tensors by perturbation theory in PBEsol, with Placzek's formula for a powder's areas at 532 nm and 300 K, off resonance", "program": "The DFT code, with our own scripts for the modes, their symmetries and their areas", "known_error": "In our tests on 11 magnets with a gap, ten of them with a U, half of 62 measured Raman lines were met within 1.2%, and nine in ten within 3.8%."}, "notes": ["Strongest means of largest area. Widths aren't calculated, and a narrow line may stand taller.", "At third order the DFT code takes a magnet only in a GGA without a U, whose gap is usually far too narrow, and the response may then be several times too large. So the lines' areas, the permittivity and any longitudinal frequency are unsettled, and nothing that rests on them counts as a value.", "Only a few kinds of bond are examined in naming a mode's motion, so it may also stretch others.", "Scattering by magnons is left out.", "The remaining notes are on the crystal's structure and ground state.", "In our tests on oxides of divalent Mn or Ni, the gap in r²SCAN with a U was mostly too narrow, by up to 1.8 eV.", "r²SCAN+U+rVV10 can choose the wrong magnetic order, or give one to a crystal that really has none."], "caution": "Some of these results are doubtful; see the notes after them.", "values": {"lines_allowed_by_symmetry": 60, "strongest_line_cm-1": null, "strongest_line_percent_of_area": null, "strongest_line_efficiency_1e-9_per_cm_per_sr": null, "total_efficiency_1e-9_per_cm_per_sr": null, "lines": [{"frequency_cm-1": 65, "symmetry": "Ag", "area_percent_of_strongest": null, "kinetic_energy_and_motion": "O 75%, P 23%; shifts H₂PO₄ groups"}, {"frequency_cm-1": 80, "symmetry": "Bg", "area_percent_of_strongest": null, "kinetic_energy_and_motion": "O 71%, P 28%; shifts H₂PO₄ groups"}, {"frequency_cm-1": 85, "symmetry": "Ag", "area_percent_of_strongest": null, "kinetic_energy_and_motion": "O 72%, P 26%; shifts H₂PO₄ groups"}, {"frequency_cm-1": 97, "symmetry": "Bg", "area_percent_of_strongest": null, "kinetic_energy_and_motion": "O 93%; turns H₂PO₄ groups"}, {"frequency_cm-1": 102, "symmetry": "Ag", "area_percent_of_strongest": null, "kinetic_energy_and_motion": "O 85%"}, {"frequency_cm-1": 122, "symmetry": "Bg", "area_percent_of_strongest": null, "kinetic_energy_and_motion": "O 92%; turns H₂PO₄ groups"}, {"frequency_cm-1": 129, "symmetry": "Ag", "area_percent_of_strongest": null, "kinetic_energy_and_motion": "O 90%; turns H₂PO₄ groups"}, {"frequency_cm-1": 156, "symmetry": "Bg", "area_percent_of_strongest": null, "kinetic_energy_and_motion": "O 71%, P 27%; shifts H₂PO₄ groups"}, {"frequency_cm-1": 160, "symmetry": "Ag", "area_percent_of_strongest": null, "kinetic_energy_and_motion": "O 89%"}, {"frequency_cm-1": 195, "symmetry": "Bg", "area_percent_of_strongest": null, "kinetic_energy_and_motion": "O 87%; shifts H₂O groups"}, {"frequency_cm-1": 206, "symmetry": "Ag", "area_percent_of_strongest": null, "kinetic_energy_and_motion": "O 79%, P 19%"}, {"frequency_cm-1": 228, "symmetry": "Bg", "area_percent_of_strongest": null, "kinetic_energy_and_motion": "O 80%, P 17%"}, {"frequency_cm-1": 245, "symmetry": "Bg", "area_percent_of_strongest": null, "kinetic_energy_and_motion": "O 90%; shifts H₂O groups"}, {"frequency_cm-1": 248, "symmetry": "Ag", "area_percent_of_strongest": null, "kinetic_energy_and_motion": "O 90%; shifts H₂O groups"}, {"frequency_cm-1": 286, "symmetry": "Ag", "area_percent_of_strongest": null, "kinetic_energy_and_motion": "O 89%; shifts H₂O groups"}, {"frequency_cm-1": 296, "symmetry": "Bg", "area_percent_of_strongest": null, "kinetic_energy_and_motion": "O 84%"}, {"frequency_cm-1": 321, "symmetry": "Ag", "area_percent_of_strongest": null, "kinetic_energy_and_motion": "O 88%; shifts H₂O groups"}, {"frequency_cm-1": 349, "symmetry": "Bg", "area_percent_of_strongest": null, "kinetic_energy_and_motion": "O 94%; bends H₂PO₄ groups"}, {"frequency_cm-1": 369, "symmetry": "Ag", "area_percent_of_strongest": null, "kinetic_energy_and_motion": "O 91%; bends H₂PO₄ groups"}, {"frequency_cm-1": 394, "symmetry": "Bg", "area_percent_of_strongest": null, "kinetic_energy_and_motion": "O 89%"}, {"frequency_cm-1": 405, "symmetry": "Ag", "area_percent_of_strongest": null, "kinetic_energy_and_motion": "O 91%; bends H₂PO₄ groups"}, {"frequency_cm-1": 437, "symmetry": "Bg", "area_percent_of_strongest": null, "kinetic_energy_and_motion": "O 83%; bends H₂PO₄ groups"}, {"frequency_cm-1": 487, "symmetry": "Bg", "area_percent_of_strongest": null, "kinetic_energy_and_motion": "O 69%, P 23%; bends H₂PO₄ groups"}, {"frequency_cm-1": 499, "symmetry": "Ag", "area_percent_of_strongest": null, "kinetic_energy_and_motion": "O 71%, P 26%; bends H₂PO₄ groups"}, {"frequency_cm-1": 516, "symmetry": "Ag", "area_percent_of_strongest": null, "kinetic_energy_and_motion": "O 70%, P 24%; bends H₂PO₄ groups"}, {"frequency_cm-1": 520, "symmetry": "Bg", "area_percent_of_strongest": null, "kinetic_energy_and_motion": "O 75%, P 19%; bends H₂PO₄ groups"}, {"frequency_cm-1": 548, "symmetry": "Bg", "area_percent_of_strongest": null, "kinetic_energy_and_motion": "O 80%; bends H₂PO₄ groups"}, {"frequency_cm-1": 567, "symmetry": "Ag", "area_percent_of_strongest": null, "kinetic_energy_and_motion": "O 74%, P 16%; bends H₂PO₄ groups"}, {"frequency_cm-1": 639, "symmetry": "Ag", "area_percent_of_strongest": null, "kinetic_energy_and_motion": "H 89%"}, {"frequency_cm-1": 644, "symmetry": "Bg", "area_percent_of_strongest": null, "kinetic_energy_and_motion": "H 88%"}, {"frequency_cm-1": 719, "symmetry": "Ag", "area_percent_of_strongest": null, "kinetic_energy_and_motion": "H 95%; turns H₂O groups"}, {"frequency_cm-1": 727, "symmetry": "Bg", "area_percent_of_strongest": null, "kinetic_energy_and_motion": "H 96%; turns H₂O groups"}, {"frequency_cm-1": 882, "symmetry": "Bg", "area_percent_of_strongest": null, "kinetic_energy_and_motion": "O 74%, H 18%; stretches P–O symmetrically"}, {"frequency_cm-1": 884, "symmetry": "Ag", "area_percent_of_strongest": null, "kinetic_energy_and_motion": "O 64%, H 28%; stretches P–O symmetrically"}, {"frequency_cm-1": 916, "symmetry": "Ag", "area_percent_of_strongest": null, "kinetic_energy_and_motion": "H 79%, O 18%; bends H₂PO₄ groups"}, {"frequency_cm-1": 921, "symmetry": "Bg", "area_percent_of_strongest": null, "kinetic_energy_and_motion": "H 84%; bends H₂PO₄ groups"}, {"frequency_cm-1": 955, "symmetry": "Ag", "area_percent_of_strongest": null, "kinetic_energy_and_motion": "O 41%, H 31%, P 28%; stretches P–O antisymmetrically"}, {"frequency_cm-1": 970, "symmetry": "Ag", "area_percent_of_strongest": null, "kinetic_energy_and_motion": "H 70%, O 20%; turns H₂O groups"}, {"frequency_cm-1": 972, "symmetry": "Bg", "area_percent_of_strongest": null, "kinetic_energy_and_motion": "H 88%; turns H₂O groups"}, {"frequency_cm-1": 978, "symmetry": "Bg", "area_percent_of_strongest": null, "kinetic_energy_and_motion": "O 52%, P 34%; stretches P–O antisymmetrically"}, {"frequency_cm-1": 986, "symmetry": "Bg", "area_percent_of_strongest": null, "kinetic_energy_and_motion": "H 78%, O 16%"}, {"frequency_cm-1": 994, "symmetry": "Ag", "area_percent_of_strongest": null, "kinetic_energy_and_motion": "H 76%, O 20%"}, {"frequency_cm-1": 1055, "symmetry": "Ag", "area_percent_of_strongest": null, "kinetic_energy_and_motion": "O 59%, P 28%; stretches P–O symmetrically"}, {"frequency_cm-1": 1109, "symmetry": "Bg", "area_percent_of_strongest": null, "kinetic_energy_and_motion": "O 55%, P 29%, H 15%; stretches P–O symmetrically"}, {"frequency_cm-1": 1113, "symmetry": "Ag", "area_percent_of_strongest": null, "kinetic_energy_and_motion": "O 55%, P 44%; stretches P–O antisymmetrically"}, {"frequency_cm-1": 1129, "symmetry": "Bg", "area_percent_of_strongest": null, "kinetic_energy_and_motion": "O 46%, H 30%, P 25%; stretches P–O antisymmetrically"}, {"frequency_cm-1": 1222, "symmetry": "Ag", "area_percent_of_strongest": null, "kinetic_energy_and_motion": "H 89%; bends H₂PO₄ groups"}, {"frequency_cm-1": 1224, "symmetry": "Bg", "area_percent_of_strongest": null, "kinetic_energy_and_motion": "H 84%; bends H₂PO₄ groups"}, {"frequency_cm-1": 1234, "symmetry": "Ag", "area_percent_of_strongest": null, "kinetic_energy_and_motion": "H 86%; bends H₂PO₄ groups"}, {"frequency_cm-1": 1326, "symmetry": "Bg", "area_percent_of_strongest": null, "kinetic_energy_and_motion": "H 63%, O 19%, P 18%; bends H₂PO₄ groups"}, {"frequency_cm-1": 1671, "symmetry": "Bg", "area_percent_of_strongest": null, "kinetic_energy_and_motion": "H 94%; bends H₂O groups"}, {"frequency_cm-1": 1675, "symmetry": "Ag", "area_percent_of_strongest": null, "kinetic_energy_and_motion": "H 94%; bends H₂O groups"}, {"frequency_cm-1": 2816, "symmetry": "Ag", "area_percent_of_strongest": null, "kinetic_energy_and_motion": "H 93%; stretches O–H"}, {"frequency_cm-1": 2888, "symmetry": "Bg", "area_percent_of_strongest": null, "kinetic_energy_and_motion": "H 93%; stretches O–H"}, {"frequency_cm-1": 2993, "symmetry": "Ag", "area_percent_of_strongest": null, "kinetic_energy_and_motion": "H 94%; stretches O–H"}, {"frequency_cm-1": 3024, "symmetry": "Bg", "area_percent_of_strongest": null, "kinetic_energy_and_motion": "H 94%; stretches O–H"}, {"frequency_cm-1": 3133, "symmetry": "Ag", "area_percent_of_strongest": null, "kinetic_energy_and_motion": "H 93%; stretches O–H"}, {"frequency_cm-1": 3142, "symmetry": "Bg", "area_percent_of_strongest": null, "kinetic_energy_and_motion": "H 93%; stretches O–H"}, {"frequency_cm-1": 3368, "symmetry": "Ag", "area_percent_of_strongest": null, "kinetic_energy_and_motion": "H 95%; stretches O–H"}, {"frequency_cm-1": 3384, "symmetry": "Bg", "area_percent_of_strongest": null, "kinetic_energy_and_motion": "H 95%; stretches O–H"}], "optical_modes_by_where_symmetry_allows_them": {"Raman": "30Ag + 30Bg", "infrared": "32Au + 31Bu"}, "mean_electronic_permittivity_in_PBEsol": null}, "structure": {"cell": {"a": 5.261, "b": 10.183, "c": 8.67, "beta": 124.43}, "sites": [["Mn", "2a", 0, 0, 0], ["H", "4e", 0.1205, 0.2235, 0.5096], ["H", "4e", 0.4485, 0.609, 0.0945], ["H", "4e", 0.3962, 0.0458, 0.7194], ["H", "4e", 0.3849, 0.5772, 0.3223], ["P", "4e", 0.0959, 0.7157, 0.8383], ["O", "4e", 0.0232, 0.169, 0.8571], ["O", "4e", 0.1394, 0.17, 0.614], ["O", "4e", 0.1371, 0.6368, 0.3637], ["O", "4e", 0.4076, 0.6424, 0.9741], ["O", "4e", 0.4917, 0.0363, 0.2198]], "relaxed_in": "r²SCAN+U+rVV10 (U = 1.7 eV on Mn)", "starting_structure": "a measured one from the Crystallography Open Database"}, "ground_state": {"method": "r²SCAN+U+rVV10", "program": "dft", "energy_above_hull_meV_per_atom": 0, "magnetic_order": "antiferromagnetic"}, "notes_on_the_results": {"notes": ["By the unsettled areas, the line of largest area, at 2993 cm⁻¹ and of symmetry Ag, has an efficiency of 67.0 × 10⁻⁹ per cm and steradian, and 15% of the area of all the lines. Together, they have 441 × 10⁻⁹ per cm and steradian.", "The line at 1055 cm⁻¹ is 81% as strong as the strongest, so a small error could make them change places.", "In the vibration at 2993 cm⁻¹, with the largest move of an atom taken as 0.1 Å, the first-order changes of length include −0.01 to +0.11 Å for O–H (0.99 to 1.01 Å long, and changing most at 1.00).", "For the three strongest lines by the unsettled areas, the sites with at least 15% of the kinetic energy are: H2 (65%) and H4 (27%) in the Ag line at 2993 cm⁻¹; O1 (28%), P (28%) and O3 (21%) in the Ag line at 1055 cm⁻¹; O2 (34%), H1 (23%) and O4 (18%) in the Ag line at 884 cm⁻¹. An element's sites are numbered in the structure's order.", "With a least direct gap of only 2.73 eV in PBEsol, the Raman strengths are rough, and in our test a gap of 1.2 eV gave ZnO the wrong strongest line. They grow fast as a gap narrows, so any error in the gap shows in them, and a laser of 2.33 eV that is near the real gap, or above it, gives other strengths, by resonance.", "A separate calculation of its harmonic spectrum, by frozen waves, found no imaginary mode at its own wavevectors."]}, "run_times": {"this_property": ["r²SCAN+U+rVV10 finite-difference Γ-point phonons with their ground state (42 atoms, 36 k-points, spin-polarised): 32 min on 16 vCPUs (AMD EPYC).", "PBEsol single point, 2 runs (42 atoms, spin-polarised): 16 s (36 k-points) and 36 s (108 k-points) on 16 vCPUs (Intel Xeon).", "PBEsol DFPT Raman tensors and χ⁽²⁾ with their ground state (42 atoms, 45 k-points, 96-point k-mesh for the field's response in a reduced basis, spin-polarised): 69 min on 16 vCPUs (Intel Xeon).", "PBEsol single point with band energies, 3 runs (42 atoms, 108 k-points, spin-polarised): from 27 s (bands at 15 k-points) to 61 s (bands at 108 k-points) on 16 vCPUs (Intel Xeon), summing to 2.2 min.", "Together these used 28 vCPU-hours."]}}